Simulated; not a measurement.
{"formula": "LaYIrO6", "space_group": "P-31c", "property": "Mössbauer parameters", "of": {"nucleus": "193Ir"}, "method": {"name": "r²SCAN", "program": "dft", "known_error": "These runs use the DFT code's usual PAW data, as the ground state did."}, "notes": ["The hyperfine field rests on the calculated magnetic order, leaves out its orbital and dipolar parts, which can be as large, and isn't given as a value. It has hardly been tested at this nucleus, and may be several times off.", "Spin–orbit coupling is left out, which can move the gradients at and beside Ir. In our tests it moved some heavy elements' by next to nothing, and Bi's in Bi₂Se₃ by over half.", "The gradients are those of the magnetic state, whose order, uneven filling of the orbitals or slight distortion can give a site a gradient or an asymmetry that the structure's symmetry forbids.", "The gradient at Ir depends on how its open d shell is filled, which spin–orbit coupling, left out here, can change. In our tests on four salts of Fe with nearly degenerate d orbitals, the splittings were mostly 1.6 to 3 times too large.", "Where the asymmetry is near 1, the signs and Vzz's axis say little.", "The remaining notes are on the crystal's structure and ground state.", "With spin–orbit coupling a gap in r²SCAN is usually too narrow, so it needn't be nearer the real one than the gap without.", "The magnetic orders were compared without spin–orbit coupling, which is strong on Ir, and can change which is lowest.", "r²SCAN can choose the wrong magnetic order, or give one to a crystal that really has none."], "caution": "The crystal's structure or ground state is in some doubt; see the notes after the results.", "structure": {"cell": {"a": 5.516, "c": 10.064}, "sites": [["La", "2b", 0, 0, 0], ["Y", "2c", "1/3", "2/3", 0.25], ["Ir", "2d", "2/3", "1/3", 0.25], ["O", "12i", 0.0428, 0.3803, 0.6409]], "relaxed_in": "r²SCAN", "starting_structure": "a calculated one from the Alexandria database"}, "values": {"sites": {"Ir": {"isomer_shift_mm_per_s": 0.82, "quadrupole_splitting_mm_per_s": 0.05, "Vzz_1e21_V_per_m2": 0.27, "asymmetry": 0.89, "Vzz_axis": "at 43° to its shortest bond (to O)", "contact_hyperfine_field_T": null}}}, "ground_state": {"method": "r²SCAN", "program": "dft", "energy_above_hull_meV_per_atom": 64, "magnetic_order": "antiferromagnetic"}, "notes_on_the_results": {"notes": ["The parameters are for atoms at rest. Velocities are for the γ ray of 73 keV. The splitting has the sign of eQVzz, for the ground level's tabulated quadrupole moment Q of +751 mb (Stone, IAEA, INDC(NDS)-0833, 2021).", "At Ir the calculation gives a contact hyperfine field of size 90.0 T.", "By Löwdin's projections in the DFT code, Ir's d orbitals hold 6.52 electrons, and dxy + dx²−y² − (dxz + dyz)/2 − dz² is +0.01, with z along the axis of Vzz. These counts move charge from anions to cations, so they compare only between sites with like neighbours, and to about 0.03 electron. A positive imbalance makes Vzz more positive, but uneven p orbitals, which aren't counted, often outweigh it.", "The isomer shift is against Ir metal, from the density at the nucleus by a straight line that is fitted to the measured shifts of 7 sites. So few sites make the known error itself unsure, and five of them are complex ions, which we calculated in salts of our own choice.", "The remaining notes are on the crystal's structure and ground state.", "The ground state's band edges weren't searched for again with spin–orbit coupling, so its gap with that may be too wide.", "Without a U, the gap in r²SCAN of a compound with moments on an open d shell can be several times too narrow."]}, "run_times": {"this_property": ["r²SCAN single point with electric field gradients (36 atoms, 96 k-points, spin-polarised): 2.4 min on 16 vCPUs (Intel Xeon).", "r²SCAN single point (36 atoms, 96 k-points, spin-polarised): 1.9 min on 16 vCPUs (AMD EPYC).", "Together these used 69 vCPU-minutes."]}}